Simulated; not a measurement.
{"series": "Core levels after adsorption of Si(nPr)Cl3 on Ru(0001)", "what_changes": "how the surface is ended", "about": "These values are gathered from the members' own records, and the series may have further members that aren't given here. A pair of members is compared in the methods that have both. The methods disagree on it if two put it in opposite orders, each by more than any stated margin, and it's otherwise too close to tell if one is within that margin. Signs are counted likewise. A percentage is null where the mean size is within the margin. Agreement between methods doesn't show that they're right.", "quantities": [{"quantity": "Si 2p3/2 binding energy from the Fermi level, in eV", "methods_and_checks": ["Plane-wave PAW DFT in VASP 6.6.1, as the difference of total energies with and without a core hole, corrected on a surface for the hole's periodic images. Each functional takes the same structure, which r²SCAN+rVV10 in our DFT code relaxed, mostly from a learned potential's proposal. Each element's binding energies are tied to one measured line, so the functionals' agreement on their size shows little, and it's their changes between members that test them. The runs have a frozen core, and on our test molecules r²SCAN's 2p shifts of Al, Si, P and S were on average 6 to 7% larger than all-electron PySCF's, by up to 0.6 eV, and some metals' were off by as large a share or more. A small shift whose initial- and final-state parts nearly cancel can be off by a larger one. A member with unlike atoms of an element gives the sort that its note names. Unless the quantity names an element, that atom can be of another element from one member to the next, as the one that binds comes first. Outside metals each face has its own zero, its vacuum level, so a change of binding energy between faces includes that of their potentials, and spectra wouldn't show it as it stands. Members can differ in their site and coverage, and their own records have the known errors."], "members": [{"member": "bare Ru(0001)", "note": "2p3/2 of Si in Si(nPr)Cl3, bonded to C and 3 Cl; its sort is unchecked against measurements", "r²SCAN": 102.79, "RPBE": 102.55, "PBEsol": 102.49}, {"member": "Ru(0001), with a quarter layer of O in hcp hollows (2×2)", "note": "2p3/2 of Si in Si(nPr)Cl3, bonded to C and 3 Cl; its sort is unchecked against measurements", "r²SCAN": 102.77, "RPBE": 102.58, "PBEsol": 102.51}], "agreement": {"margin": 0.1, "all methods": {"on_each_member's_sign": {"agree": 2, "disagree": 0}, "on_each_pair's_order": {"agree": 0, "disagree": 0, "too_close_to_tell": 1}}, "RPBE against r²SCAN": {"on_each_member's_sign": {"agree": 2, "disagree": 0}, "on_each_pair's_order": {"agree": 0, "disagree": 0, "too_close_to_tell": 1}, "mean_difference": -0.215, "mean_absolute_difference_as_percent_of_the_mean_size": 0.2, "mean_absolute_difference_in_changes_between_members_as_percent_of_their_mean_size": null}, "PBEsol against r²SCAN": {"on_each_member's_sign": {"agree": 2, "disagree": 0}, "on_each_pair's_order": {"agree": 0, "disagree": 0, "too_close_to_tell": 1}, "mean_difference": -0.28, "mean_absolute_difference_as_percent_of_the_mean_size": 0.3, "mean_absolute_difference_in_changes_between_members_as_percent_of_their_mean_size": null}}}, {"quantity": "shift from free Si(nPr)Cl3's Si bonded to C and 3 Cl, in eV", "methods_and_checks": ["Plane-wave PAW DFT in VASP 6.6.1, as the difference of total energies with and without a core hole, corrected on a surface for the hole's periodic images. Each functional takes the same structure, which r²SCAN+rVV10 in our DFT code relaxed, mostly from a learned potential's proposal. Each element's binding energies are tied to one measured line, so the functionals' agreement on their size shows little, and it's their changes between members that test them. The runs have a frozen core, and on our test molecules r²SCAN's 2p shifts of Al, Si, P and S were on average 6 to 7% larger than all-electron PySCF's, by up to 0.6 eV, and some metals' were off by as large a share or more. A small shift whose initial- and final-state parts nearly cancel can be off by a larger one. A member with unlike atoms of an element gives the sort that its note names. Unless the quantity names an element, that atom can be of another element from one member to the next, as the one that binds comes first. Outside metals each face has its own zero, its vacuum level, so a change of binding energy between faces includes that of their potentials, and spectra wouldn't show it as it stands. Members can differ in their site and coverage, and their own records have the known errors."], "members": [{"member": "bare Ru(0001)", "note": "2p3/2 of Si in Si(nPr)Cl3, bonded to C and 3 Cl; counted from free Si(nPr)Cl3's Si bonded to C and 3 Cl; its sort is unchecked against measurements", "r²SCAN": -1.06, "RPBE": -1.26, "PBEsol": -1.1}, {"member": "Ru(0001), with a quarter layer of O in hcp hollows (2×2)", "note": "2p3/2 of Si in Si(nPr)Cl3, bonded to C and 3 Cl; counted from free Si(nPr)Cl3's Si bonded to C and 3 Cl; its sort is unchecked against measurements", "r²SCAN": -0.92, "RPBE": -1.08, "PBEsol": -0.95}], "agreement": {"margin": 0.1, "all methods": {"on_each_member's_sign": {"agree": 2, "disagree": 0}, "on_each_pair's_order": {"agree": 1, "disagree": 0}}, "RPBE against r²SCAN": {"on_each_member's_sign": {"agree": 2, "disagree": 0}, "on_each_pair's_order": {"agree": 1, "disagree": 0}, "mean_difference": -0.18, "mean_absolute_difference_as_percent_of_the_mean_size": 18.2, "mean_absolute_difference_in_changes_between_members_as_percent_of_their_mean_size": 28.6}, "PBEsol against r²SCAN": {"on_each_member's_sign": {"agree": 2, "disagree": 0}, "on_each_pair's_order": {"agree": 1, "disagree": 0}, "mean_difference": -0.035, "mean_absolute_difference_as_percent_of_the_mean_size": 3.5, "mean_absolute_difference_in_changes_between_members_as_percent_of_their_mean_size": 7.1}}}, {"quantity": "Cl 2p3/2 binding energy from the Fermi level, in eV", "methods_and_checks": ["Plane-wave PAW DFT in VASP 6.6.1, as the difference of total energies with and without a core hole, corrected on a surface for the hole's periodic images. Each functional takes the same structure, which r²SCAN+rVV10 in our DFT code relaxed, mostly from a learned potential's proposal. Each element's binding energies are tied to one measured line, so the functionals' agreement on their size shows little, and it's their changes between members that test them. The runs have a frozen core, and on our test molecules r²SCAN's 2p shifts of Al, Si, P and S were on average 6 to 7% larger than all-electron PySCF's, by up to 0.6 eV, and some metals' were off by as large a share or more. A small shift whose initial- and final-state parts nearly cancel can be off by a larger one. A member with unlike atoms of an element gives the sort that its note names. Unless the quantity names an element, that atom can be of another element from one member to the next, as the one that binds comes first. Outside metals each face has its own zero, its vacuum level, so a change of binding energy between faces includes that of their potentials, and spectra wouldn't show it as it stands. Members can differ in their site and coverage, and their own records have the known errors."], "members": [{"member": "bare Ru(0001)", "note": "2p3/2 of Cl in Si(nPr)Cl3, bonded to Si, and to Ru of the surface; its sort is unchecked against measurements", "r²SCAN": 200.41, "RPBE": 200.31, "PBEsol": 200.23}, {"member": "Ru(0001), with a quarter layer of O in hcp hollows (2×2)", "note": "2p3/2 of Cl in Si(nPr)Cl3, bonded to Si, and to Ru of the surface; its sort is unchecked against measurements", "r²SCAN": 200.01, "RPBE": 199.96, "PBEsol": 199.9}], "agreement": {"margin": 0.1, "all methods": {"on_each_member's_sign": {"agree": 2, "disagree": 0}, "on_each_pair's_order": {"agree": 1, "disagree": 0}}, "RPBE against r²SCAN": {"on_each_member's_sign": {"agree": 2, "disagree": 0}, "on_each_pair's_order": {"agree": 1, "disagree": 0}, "mean_difference": -0.075, "mean_absolute_difference_as_percent_of_the_mean_size": 0.0, "mean_absolute_difference_in_changes_between_members_as_percent_of_their_mean_size": 12.5}, "PBEsol against r²SCAN": {"on_each_member's_sign": {"agree": 2, "disagree": 0}, "on_each_pair's_order": {"agree": 1, "disagree": 0}, "mean_difference": -0.145, "mean_absolute_difference_as_percent_of_the_mean_size": 0.1, "mean_absolute_difference_in_changes_between_members_as_percent_of_their_mean_size": 17.5}}}, {"quantity": "shift from free Si(nPr)Cl3's Cl bonded to Si, in eV", "methods_and_checks": ["Plane-wave PAW DFT in VASP 6.6.1, as the difference of total energies with and without a core hole, corrected on a surface for the hole's periodic images. Each functional takes the same structure, which r²SCAN+rVV10 in our DFT code relaxed, mostly from a learned potential's proposal. Each element's binding energies are tied to one measured line, so the functionals' agreement on their size shows little, and it's their changes between members that test them. The runs have a frozen core, and on our test molecules r²SCAN's 2p shifts of Al, Si, P and S were on average 6 to 7% larger than all-electron PySCF's, by up to 0.6 eV, and some metals' were off by as large a share or more. A small shift whose initial- and final-state parts nearly cancel can be off by a larger one. A member with unlike atoms of an element gives the sort that its note names. Unless the quantity names an element, that atom can be of another element from one member to the next, as the one that binds comes first. Outside metals each face has its own zero, its vacuum level, so a change of binding energy between faces includes that of their potentials, and spectra wouldn't show it as it stands. Members can differ in their site and coverage, and their own records have the known errors."], "members": [{"member": "bare Ru(0001)", "note": "2p3/2 of Cl in Si(nPr)Cl3, bonded to Si, and to Ru of the surface; counted from free Si(nPr)Cl3's Cl bonded to Si; its sort is unchecked against measurements", "r²SCAN": -0.69, "RPBE": -0.86, "PBEsol": -0.72}, {"member": "Ru(0001), with a quarter layer of O in hcp hollows (2×2)", "note": "2p3/2 of Cl in Si(nPr)Cl3, bonded to Si, and to Ru of the surface; counted from free Si(nPr)Cl3's Cl bonded to Si; its sort is unchecked against measurements", "r²SCAN": -0.93, "RPBE": -1.07, "PBEsol": -0.93}], "agreement": {"margin": 0.1, "all methods": {"on_each_member's_sign": {"agree": 2, "disagree": 0}, "on_each_pair's_order": {"agree": 1, "disagree": 0}}, "RPBE against r²SCAN": {"on_each_member's_sign": {"agree": 2, "disagree": 0}, "on_each_pair's_order": {"agree": 1, "disagree": 0}, "mean_difference": -0.155, "mean_absolute_difference_as_percent_of_the_mean_size": 19.1, "mean_absolute_difference_in_changes_between_members_as_percent_of_their_mean_size": 12.5}, "PBEsol against r²SCAN": {"on_each_member's_sign": {"agree": 2, "disagree": 0}, "on_each_pair's_order": {"agree": 1, "disagree": 0}, "mean_difference": -0.015, "mean_absolute_difference_as_percent_of_the_mean_size": 1.9, "mean_absolute_difference_in_changes_between_members_as_percent_of_their_mean_size": 12.5}}}, {"quantity": "C 1s binding energy from the Fermi level, in eV", "methods_and_checks": ["Plane-wave PAW DFT in VASP 6.6.1, as the difference of total energies with and without a core hole, corrected on a surface for the hole's periodic images. Each functional takes the same structure, which r²SCAN+rVV10 in our DFT code relaxed, mostly from a learned potential's proposal. Each element's binding energies are tied to one measured line, so the functionals' agreement on their size shows little, and it's their changes between members that test them. The runs have a frozen core, and on our test molecules r²SCAN's 2p shifts of Al, Si, P and S were on average 6 to 7% larger than all-electron PySCF's, by up to 0.6 eV, and some metals' were off by as large a share or more. A small shift whose initial- and final-state parts nearly cancel can be off by a larger one. A member with unlike atoms of an element gives the sort that its note names. Unless the quantity names an element, that atom can be of another element from one member to the next, as the one that binds comes first. Outside metals each face has its own zero, its vacuum level, so a change of binding energy between faces includes that of their potentials, and spectra wouldn't show it as it stands. Members can differ in their site and coverage, and their own records have the known errors."], "members": [{"member": "bare Ru(0001)", "note": "1s of C in Si(nPr)Cl3, bonded to 2 H, C and Si; its sort is unchecked against measurements", "r²SCAN": 284.59, "RPBE": 284.57, "PBEsol": 284.5}, {"member": "Ru(0001), with a quarter layer of O in hcp hollows (2×2)", "note": "1s of C in Si(nPr)Cl3, bonded to 2 H, C and Si; its sort is unchecked against measurements", "r²SCAN": 284.47, "RPBE": 284.51, "PBEsol": 284.45}], "agreement": {"margin": 0.1, "all methods": {"on_each_member's_sign": {"agree": 2, "disagree": 0}, "on_each_pair's_order": {"agree": 0, "disagree": 0, "too_close_to_tell": 1}}, "RPBE against r²SCAN": {"on_each_member's_sign": {"agree": 2, "disagree": 0}, "on_each_pair's_order": {"agree": 0, "disagree": 0, "too_close_to_tell": 1}, "mean_difference": 0.01, "mean_absolute_difference_as_percent_of_the_mean_size": 0.0, "mean_absolute_difference_in_changes_between_members_as_percent_of_their_mean_size": 50.0}, "PBEsol against r²SCAN": {"on_each_member's_sign": {"agree": 2, "disagree": 0}, "on_each_pair's_order": {"agree": 0, "disagree": 0, "too_close_to_tell": 1}, "mean_difference": -0.055, "mean_absolute_difference_as_percent_of_the_mean_size": 0.0, "mean_absolute_difference_in_changes_between_members_as_percent_of_their_mean_size": 58.3}}}, {"quantity": "shift from free Si(nPr)Cl3's C bonded to 2 H, C and Si, in eV", "methods_and_checks": ["Plane-wave PAW DFT in VASP 6.6.1, as the difference of total energies with and without a core hole, corrected on a surface for the hole's periodic images. Each functional takes the same structure, which r²SCAN+rVV10 in our DFT code relaxed, mostly from a learned potential's proposal. Each element's binding energies are tied to one measured line, so the functionals' agreement on their size shows little, and it's their changes between members that test them. The runs have a frozen core, and on our test molecules r²SCAN's 2p shifts of Al, Si, P and S were on average 6 to 7% larger than all-electron PySCF's, by up to 0.6 eV, and some metals' were off by as large a share or more. A small shift whose initial- and final-state parts nearly cancel can be off by a larger one. A member with unlike atoms of an element gives the sort that its note names. Unless the quantity names an element, that atom can be of another element from one member to the next, as the one that binds comes first. Outside metals each face has its own zero, its vacuum level, so a change of binding energy between faces includes that of their potentials, and spectra wouldn't show it as it stands. Members can differ in their site and coverage, and their own records have the known errors."], "members": [{"member": "bare Ru(0001)", "note": "1s of C in Si(nPr)Cl3, bonded to 2 H, C and Si; counted from free Si(nPr)Cl3's C bonded to 2 H, C and Si; its sort is unchecked against measurements", "r²SCAN": -0.98, "RPBE": -1.12, "PBEsol": -1.02}, {"member": "Ru(0001), with a quarter layer of O in hcp hollows (2×2)", "note": "1s of C in Si(nPr)Cl3, bonded to 2 H, C and Si; counted from free Si(nPr)Cl3's C bonded to 2 H, C and Si; its sort is unchecked against measurements", "r²SCAN": -0.93, "RPBE": -1.03, "PBEsol": -0.95}], "agreement": {"margin": 0.1, "all methods": {"on_each_member's_sign": {"agree": 2, "disagree": 0}, "on_each_pair's_order": {"agree": 0, "disagree": 0, "too_close_to_tell": 1}}, "RPBE against r²SCAN": {"on_each_member's_sign": {"agree": 2, "disagree": 0}, "on_each_pair's_order": {"agree": 0, "disagree": 0, "too_close_to_tell": 1}, "mean_difference": -0.12, "mean_absolute_difference_as_percent_of_the_mean_size": 12.6, "mean_absolute_difference_in_changes_between_members_as_percent_of_their_mean_size": null}, "PBEsol against r²SCAN": {"on_each_member's_sign": {"agree": 2, "disagree": 0}, "on_each_pair's_order": {"agree": 0, "disagree": 0, "too_close_to_tell": 1}, "mean_difference": -0.03, "mean_absolute_difference_as_percent_of_the_mean_size": 3.1, "mean_absolute_difference_in_changes_between_members_as_percent_of_their_mean_size": null}}}, {"quantity": "shift from free Si(nPr)Cl3's C bonded to 2 H and 2 C, in eV", "methods_and_checks": ["Plane-wave PAW DFT in VASP 6.6.1, as the difference of total energies with and without a core hole, corrected on a surface for the hole's periodic images. Each functional takes the same structure, which r²SCAN+rVV10 in our DFT code relaxed, mostly from a learned potential's proposal. Each element's binding energies are tied to one measured line, so the functionals' agreement on their size shows little, and it's their changes between members that test them. The runs have a frozen core, and on our test molecules r²SCAN's 2p shifts of Al, Si, P and S were on average 6 to 7% larger than all-electron PySCF's, by up to 0.6 eV, and some metals' were off by as large a share or more. A small shift whose initial- and final-state parts nearly cancel can be off by a larger one. A member with unlike atoms of an element gives the sort that its note names. Unless the quantity names an element, that atom can be of another element from one member to the next, as the one that binds comes first. Outside metals each face has its own zero, its vacuum level, so a change of binding energy between faces includes that of their potentials, and spectra wouldn't show it as it stands. Members can differ in their site and coverage, and their own records have the known errors."], "members": [{"member": "bare Ru(0001)", "note": "1s of C in Si(nPr)Cl3, bonded to 2 H and 2 C; counted from free Si(nPr)Cl3's C bonded to 2 H and 2 C; its sort is unchecked against measurements", "r²SCAN": -0.93, "RPBE": -1.07, "PBEsol": -0.99}, {"member": "Ru(0001), with a quarter layer of O in hcp hollows (2×2)", "note": "1s of C in Si(nPr)Cl3, bonded to 2 H and 2 C; counted from free Si(nPr)Cl3's C bonded to 2 H and 2 C; its sort is unchecked against measurements", "r²SCAN": -0.87, "RPBE": -0.96, "PBEsol": -0.89}], "agreement": {"margin": 0.1, "all methods": {"on_each_member's_sign": {"agree": 2, "disagree": 0}, "on_each_pair's_order": {"agree": 0, "disagree": 0, "too_close_to_tell": 1}}, "RPBE against r²SCAN": {"on_each_member's_sign": {"agree": 2, "disagree": 0}, "on_each_pair's_order": {"agree": 0, "disagree": 0, "too_close_to_tell": 1}, "mean_difference": -0.115, "mean_absolute_difference_as_percent_of_the_mean_size": 12.8, "mean_absolute_difference_in_changes_between_members_as_percent_of_their_mean_size": null}, "PBEsol against r²SCAN": {"on_each_member's_sign": {"agree": 2, "disagree": 0}, "on_each_pair's_order": {"agree": 0, "disagree": 0, "too_close_to_tell": 1}, "mean_difference": -0.04, "mean_absolute_difference_as_percent_of_the_mean_size": 4.4, "mean_absolute_difference_in_changes_between_members_as_percent_of_their_mean_size": null}}}, {"quantity": "shift from free Si(nPr)Cl3's C bonded to 3 H and C, in eV", "methods_and_checks": ["Plane-wave PAW DFT in VASP 6.6.1, as the difference of total energies with and without a core hole, corrected on a surface for the hole's periodic images. Each functional takes the same structure, which r²SCAN+rVV10 in our DFT code relaxed, mostly from a learned potential's proposal. Each element's binding energies are tied to one measured line, so the functionals' agreement on their size shows little, and it's their changes between members that test them. The runs have a frozen core, and on our test molecules r²SCAN's 2p shifts of Al, Si, P and S were on average 6 to 7% larger than all-electron PySCF's, by up to 0.6 eV, and some metals' were off by as large a share or more. A small shift whose initial- and final-state parts nearly cancel can be off by a larger one. A member with unlike atoms of an element gives the sort that its note names. Unless the quantity names an element, that atom can be of another element from one member to the next, as the one that binds comes first. Outside metals each face has its own zero, its vacuum level, so a change of binding energy between faces includes that of their potentials, and spectra wouldn't show it as it stands. Members can differ in their site and coverage, and their own records have the known errors."], "members": [{"member": "bare Ru(0001)", "note": "1s of C in Si(nPr)Cl3, bonded to 3 H and C; counted from free Si(nPr)Cl3's C bonded to 3 H and C; its sort is unchecked against measurements", "r²SCAN": -1.19, "RPBE": -1.32, "PBEsol": -1.24}, {"member": "Ru(0001), with a quarter layer of O in hcp hollows (2×2)", "note": "1s of C in Si(nPr)Cl3, bonded to 3 H and C; counted from free Si(nPr)Cl3's C bonded to 3 H and C; its sort is unchecked against measurements", "r²SCAN": -1.34, "RPBE": -1.47, "PBEsol": -1.38}], "agreement": {"margin": 0.1, "all methods": {"on_each_member's_sign": {"agree": 2, "disagree": 0}, "on_each_pair's_order": {"agree": 1, "disagree": 0}}, "RPBE against r²SCAN": {"on_each_member's_sign": {"agree": 2, "disagree": 0}, "on_each_pair's_order": {"agree": 1, "disagree": 0}, "mean_difference": -0.13, "mean_absolute_difference_as_percent_of_the_mean_size": 10.3, "mean_absolute_difference_in_changes_between_members_as_percent_of_their_mean_size": 0.0}, "PBEsol against r²SCAN": {"on_each_member's_sign": {"agree": 2, "disagree": 0}, "on_each_pair's_order": {"agree": 1, "disagree": 0}, "mean_difference": -0.045, "mean_absolute_difference_as_percent_of_the_mean_size": 3.6, "mean_absolute_difference_in_changes_between_members_as_percent_of_their_mean_size": 6.7}}}, {"quantity": "shift from the substrate's own line, of a surface atom that the species has changed, in eV", "methods_and_checks": ["Plane-wave PAW DFT in VASP 6.6.1, as the difference of total energies with and without a core hole, corrected on a surface for the hole's periodic images. Each functional takes the same structure, which r²SCAN+rVV10 in our DFT code relaxed, mostly from a learned potential's proposal. Each element's binding energies are tied to one measured line, so the functionals' agreement on their size shows little, and it's their changes between members that test them. The runs have a frozen core, and on our test molecules r²SCAN's 2p shifts of Al, Si, P and S were on average 6 to 7% larger than all-electron PySCF's, by up to 0.6 eV, and some metals' were off by as large a share or more. A small shift whose initial- and final-state parts nearly cancel can be off by a larger one. A member with unlike atoms of an element gives the sort that its note names. Unless the quantity names an element, that atom can be of another element from one member to the next, as the one that binds comes first. Outside metals each face has its own zero, its vacuum level, so a change of binding energy between faces includes that of their potentials, and spectra wouldn't show it as it stands. Members can differ in their site and coverage, and their own records have the known errors."], "members": [{"member": "bare Ru(0001)", "note": "3d5/2 of surface Ru bonded to 9 Ru, and to Cl of the species; its sort is unchecked against measurements", "r²SCAN": -0.31, "RPBE": -0.3, "PBEsol": -0.27}, {"member": "Ru(0001), with a quarter layer of O in hcp hollows (2×2)", "note": "3d5/2 of surface Ru bonded to 9 Ru, and to Cl of the species; its sort is unchecked against measurements", "r²SCAN": -0.41, "RPBE": -0.39, "PBEsol": -0.35}], "agreement": {"margin": 0.1, "all methods": {"on_each_member's_sign": {"agree": 2, "disagree": 0}, "on_each_pair's_order": {"agree": 0, "disagree": 0, "too_close_to_tell": 1}}, "RPBE against r²SCAN": {"on_each_member's_sign": {"agree": 2, "disagree": 0}, "on_each_pair's_order": {"agree": 0, "disagree": 0, "too_close_to_tell": 1}, "mean_difference": 0.015, "mean_absolute_difference_as_percent_of_the_mean_size": 4.2, "mean_absolute_difference_in_changes_between_members_as_percent_of_their_mean_size": null}, "PBEsol against r²SCAN": {"on_each_member's_sign": {"agree": 2, "disagree": 0}, "on_each_pair's_order": {"agree": 0, "disagree": 0, "too_close_to_tell": 1}, "mean_difference": 0.05, "mean_absolute_difference_as_percent_of_the_mean_size": 13.9, "mean_absolute_difference_in_changes_between_members_as_percent_of_their_mean_size": null}}}]}